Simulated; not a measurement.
{"formula": "InAlSeS2", "space_group": "Cmc2_1", "property": "Seebeck coefficient against doping and temperature", "of": {"carriers": "electrons"}, "method": {"name": "Boltzmann equation at a constant relaxation time, on HSE06's bands with spin–orbit coupling, as our own script fitted them to its levels and r²SCAN's", "program": "The DFT code and BoltzTraP2 26.3.1", "known_error": "In our only tests with gaps over 1 eV in r²SCAN, on three oxides and TiCoSb, whose gaps reach 2.2 eV, it fell short of all 14 measured coefficients, typically by a third. Our checks add no k-points between the lines that a note describes, so a value can occasionally be off by several times what they show, above all where many bands cross near an edge, as in a supercell."}, "notes": ["Each mass is that of one parabolic band with as many electrons and the same conductivity or Seebeck coefficient.", "The values without an axis are for grains of all orientations side by side.", "While one sign of carrier conducts, the coefficient depends on how the relaxation time changes with energy, and not on its length. The second set of values has scattering in proportion to the density of states, which in doped crystals missed measurements by more, nearly always falling short, and sometimes had the wrong sign.", "Doping only moves the Fermi level in the static crystal's bands, which is crude at 10²¹ per cm³. Phonon drag and polarons are left out, and whether the crystal can be so doped or so heated isn't calculated.", "The remaining notes are on the crystal's structure and ground state.", "The gap in r²SCAN+rVV10 is typically 20 to 30% too narrow, by our tests."], "structure": {"cell": {"a": 3.845, "b": 19.583, "c": 6.201}, "sites": [["In", "4a", 0, 0.1683, 0], ["Al", "4a", 0, 0.3818, 0.0573], ["Se", "4a", 0, 0.0615, 0.7065], ["S", "4a", 0, 0.2799, 0.2392], ["S", "4a", 0, 0.3895, 0.7003]], "relaxed_in": "r²SCAN+rVV10", "starting_structure": "a calculated one, made by putting other elements into a structure from the Materials Project or the Crystallography Open Database and relaxing it with the learned potential PET-OMat"}, "values": {"net_doping_per_cm3": [1e+18, 1e+19, 1e+20, 1e+21], "seebeck_coefficient_microvolt_per_K": {"300 K": [-330, -150, -45, -41], "600 K": [-430, -240, -107, -76], "900 K": [-518, -326, -174, -104]}, "seebeck_coefficient_with_scattering_by_density_of_states_microvolt_per_K": {"300 K": [-279, -104, 0, 12], "600 K": [-364, -173, -18, 35], "900 K": [-425, -230, -57, 38]}, "seebeck_coefficient_by_axis_microvolt_per_K": {"a": {"300 K": [-332, -152, -49, -40], "600 K": [-435, -245, -112, -73], "900 K": [-524, -332, -179, -105]}, "b": {"300 K": [-330, -150, -44, -23], "600 K": [-428, -238, -99, -50], "900 K": [-507, -314, -156, -70]}, "c": {"300 K": [-328, -148, -42, -57], "600 K": [-427, -237, -109, -97], "900 K": [-522, -330, -186, -125]}}, "conductivity_over_relaxation_time_1e18_per_ohm_m_s": {"300 K": [0.093, 0.88, 6.2, 27], "600 K": [0.079, 0.76, 5.5, 25], "900 K": [0.059, 0.58, 4.5, 23]}, "conductivity_over_relaxation_time_by_axis_1e18_per_ohm_m_s": {"a": {"300 K": [0.1, 0.96, 7.3, 33], "600 K": [0.087, 0.84, 6.4, 30], "900 K": [0.067, 0.65, 5.3, 28]}, "b": {"300 K": [0.089, 0.85, 6.0, 20], "600 K": [0.075, 0.72, 5.2, 18], "900 K": [0.055, 0.54, 4.1, 16]}, "c": {"300 K": [0.089, 0.84, 5.5, 27], "600 K": [0.073, 0.7, 5.0, 27], "900 K": [0.055, 0.54, 4.2, 25]}}, "fermi_level_above_the_conduction_band_bottom_eV": {"300 K": [-0.03, 0.05, 0.22, 0.46], "600 K": [-0.13, 0.0, 0.19, 0.44], "900 K": [-0.26, -0.08, 0.14, 0.41]}, "conductivity_mass_in_electron_masses": {"300 K": [0.3, 0.32, 0.45, 1.1], "600 K": [0.36, 0.37, 0.51, 1.1], "900 K": [0.47, 0.49, 0.62, 1.2]}, "seebeck_mass_in_electron_masses": {"300 K": [0.28, 0.28, 0.33, 1.4], "600 K": [0.31, 0.31, 0.42, 1.3], "900 K": [0.4, 0.42, 0.55, 1.3]}, "highest_power_factor_over_relaxation_time_1e10_W_per_m_K2_s": {"300 K": 4.7, "600 K": 14, "900 K": 25}, "doping_at_that_power_factor_per_cm3": {"300 K": 8e+20, "600 K": 1e+21, "900 K": 1e+21}, "seebeck_coefficient_at_that_power_factor_microvolt_per_K": {"300 K": -45, "600 K": -76, "900 K": -104}, "with_a_coefficient_of_at_least_100_microvolt_per_K": {"highest_power_factor_over_relaxation_time_1e10_W_per_m_K2_s": {"300 K": 2.0, "600 K": 7.0}, "doping_at_that_power_factor_per_cm3": {"300 K": 1e+19, "600 K": 1e+20}, "seebeck_coefficient_at_that_power_factor_microvolt_per_K": {"300 K": -137, "600 K": -100}}, "gap_of_these_bands_eV": 2.54}, "ground_state": {"method": "r²SCAN+rVV10", "program": "dft", "energy_above_hull_meV_per_atom": 29, "magnetic_order": "none"}, "notes_on_the_results": {"notes": ["The bands are r²SCAN's, corrected by a fit to HSE06's own levels at 42 k-points. Near the edges the fit misses a point that is left out of it by about 3 meV, on average.", "The bands have a gap of 2.54 eV, against a gap of 2.11 eV in r²SCAN with spin–orbit coupling.", "Within 0.3 eV of their bottom, the conduction bands have minima at Γ (one valley) and at a point near k = (0.3, 0.99, 0) (2 valleys, in one spin–orbit branch, 0.30 eV higher). Here k is in the reciprocal axes of the conventional cell. Valleys with a barrier of under 15 meV between them count as one. Where the coupling parts the spins, a valley that is named for a point may lie beside it. Where two bands cross, the interpolation can make the crossing look like a valley.", "The sums count the calculated bands' states within 1.2 eV of the band edges, with BoltzTraP2's limit on the Fermi function's argument (fd._FD_XMAX) set to 60. For the second set, our script finds the mean squared velocity at each energy in bins of 0.005 meV, on up to eight randomly shifted k-meshes.", "BoltzTraP2 interpolated the bands from 544 k-points that symmetry leaves distinct, and misses further points near the edges by about 1 meV. The crystal's lattice planes lie up to 9.8 Å apart, so each k-point near a band edge was put on a line of 16 across the zone, at right angles to those planes. As a check, the sums were repeated with lines of half as many, and with a Fourier series that is smoother from one line to the next, each time with other random shifts. That changes the given tables of Seebeck coefficients and conductivities by 1% or less, with a coefficient's size taken as at least 86 μV/K and at most 500.", "The highest power factor is sought among the dopings of 10¹⁷ to 10²¹ per cm³ that give the coefficient the carriers' own sign, and leave the Fermi level within 0.5 eV of the gap. At 600 and 900 K it is still rising at one of those limits. At 300 and 600 K its coefficient is under 100 μV/K in size, so the carriers' own conduction of heat would leave a poor thermoelectric."]}, "run_times": {"this_property": ["r²SCAN single point, 2 runs (10 atoms): 10 s (40 k-points) and 18 s (200 k-points) on 4 vCPUs (AMD EPYC).", "r²SCAN single point with band energies, 2 runs (10 atoms, 40 k-points): 12 s (bands at 10 k-points) and 26 s (bands at 63 k-points) on 4 vCPUs (AMD EPYC).", "r²SCAN+SOC single point with band energies, 6 runs (10 atoms, 40 k-points): from 9 s (bands at 11 k-points) to 35 s (bands at 119 k-points) on 16 vCPUs, summing to 1.7 min.", "Gaussian-process model of a hybrid's correction to the bands, 3 runs: 1 to 2 s each on 4 vCPUs (Intel Xeon), summing to 5 s.", "HSE06+SOC single point with band energies, 2 runs (10 atoms, 36 k-points, light settings): 2.0 min (bands at 12 k-points) and 2.7 min (bands at 18 k-points) on 16 vCPUs.", "r²SCAN+SOC single point with band energies, 3 runs (10 atoms, 40 k-points): from 29 s to 31 s (both of those: bands at 126 k-points) on 16 vCPUs (Intel Xeon), summing to 91 s.", "BoltzTraP2, band interpolation and Boltzmann transport, 3 runs (10 atoms, 20 bands): from 20 s (370 irreducible k-points) to 26 s (544 irreducible k-points) on 4 vCPUs (AMD EPYC), summing to 70 s.", "BoltzTraP2, band interpolation and search for valleys (10 atoms, 20 bands, 171 irreducible k-points): 5 s on 4 vCPUs (AMD EPYC).", "Together these used 2.3 vCPU-hours."]}}